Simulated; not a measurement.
{"material": "NbO2", "space_group": "P4_2/mnm (136)", "method": "Plane-wave PAW DFT in our DFT code, on a perfect, fully ordered crystal, which may really be disordered, or stable only at another pressure or temperature. The main method, r²SCAN, relaxed it at 0 K within its space group, and searched its primitive cell for a lower electronic or magnetic state. Its Fermi surface is in r²SCAN, PBEsol, LAK (the meta-GGA of Lebeda, Aschebrock and Kümmel), HSE06 and r²SCAN with spin–orbit coupling, all from that structure and any moments, with no further search. Spin–orbit coupling is left out unless it's named. The interpolated bands were cut into sheets at a row of energies, for a thermal mean at 295 K, and Chambers's formula was summed over the electrons' semiclassical orbits on them, without magnetic breakdown. Except in any section on phonons, the scattering isn't calculated. Every state is assumed to have either the same mean free path λ or the same relaxation time, whose size then cancels from the weak-field Hall coefficient.", "definitions": "The Hall tensor R is that of E = (R B) × J, and is negative for electrons. Its mean is a third of its trace. The Hall density is 1/|eR|, from that mean, and counts the carriers only for a single round pocket. ρλ is the resistivity times an equal path, and its mean is that of the mean conductivity. The Hall mobility is the size of the mean R over the mean resistivity, so in an anisotropic metal it mixes directions. It's left out where the anisotropy is extreme, or puts it above the mobility for every choice of axes. The ballistic conductance is per area of the named plane. x lies along a, y in the plane of a and b, and z at right angles to both.", "tests": "Our tests, as shares of a Hall tensor's largest component (or of 0.5e-10 m³/C, if that is more), for assumed scattering: in the main method, finer meshes and sheets moved about 4,000 metals' tensors at 0 K by a median 0.3%, about one in 100 by over 10%, and the worst by 56%. Our own sum over the triangles stands in for the orbits where the usual sheets failed, where ρλ differs over tenfold between directions, or where the tensors at 0 and 295 K lie very far apart. In PBEsol, VASP with BoltzTraP2 repeated 131 cells of up to 8 atoms within a median 2.5% for equal paths and 5% for equal times, though a tenth were over about 20% off, and the worst 73%. The finer settings moved the mean transverse magnetoresistance at 100 T nm by a median 0.3% of itself and up to 20%, where it's over 0.001%. HSE06's k-mesh is twice as coarse as the others', and neither it nor the phonons' meshes were tested.", "lab_check": "Our Hall coefficients missed their lab check, which was fixed beforehand for equal paths. In 15 nonmagnetic compounds at room temperature, two of them silicides and none an aluminide, the main method's differed from the measured ones by a median 59%, with one sign wrong, and 5 of 14 elements' signs were wrong too. For equal times the compounds' differed by 57%, with no sign wrong. With the phonons' own scattering they differed by 39%, with no sign wrong, in the 14 that gave a value. Most of the measurements are of films or were read off figures, and three doubtful ones were left out. Other studies of three of our worst misses, which we looked for only afterwards, differ from those used by up to tenfold and lie nearer to ours, so these figures may overstate our errors up to twofold.", "series": ["Crystals in P4_2/mnm with 4 O and 2 X in the primitive cell: Hall coefficients"], "doubts": ["Some of these results are doubtful; see the notes after them."], "with_the_phonons'_scattering": {"method": "The linearised Boltzmann equation was solved at 295 K, at each functional's own 0 K lattice and without spin–orbit coupling, with harmonic phonons and their couplings from density-functional perturbation theory. It leaves out thermal expansion, anharmonicity, defects and all other scattering. The mean free path is ρλ over the resistivity, averaged over three axes.", "no_result": {"r²SCAN": "Its harmonic phonons have imaginary modes, of up to 45i meV, beside which the scattering has no converged value."}}, "Hall_coefficient_at_295_K_for_assumed_scattering_1e-10_m3_C": {"r²SCAN": {"equal_mean_free_paths": {"field along a": -1.96, "field along c": -0.744, "mean": -1.55}, "equal_relaxation_times": {"field along a": -1.58, "field along c": -2.24, "mean": -1.8}}, "PBEsol": {"equal_mean_free_paths": {"field along a": -1.67, "field along c": 0.382, "mean": -0.988}, "equal_relaxation_times": {"field along a": -1.49, "field along c": -1.33, "mean": -1.44}}, "LAK": {"equal_mean_free_paths": {"field along a": -2.12, "field along c": -2.19, "mean": -2.14}, "equal_relaxation_times": {"field along a": -1.64, "field along c": -3.22, "mean": -2.17}}, "HSE06": {"equal_mean_free_paths": {"field along a": -2.8, "field along c": -16.5, "mean": -7.36}, "equal_relaxation_times": {"field along a": -1.8, "field along c": -11.1, "mean": -4.89}}, "r²SCAN with spin–orbit coupling": {"equal_mean_free_paths": {"field along a": -1.99, "field along c": -0.577, "mean": -1.52}, "equal_relaxation_times": {"field along a": -1.61, "field along c": -2.16, "mean": -1.79}}}, "its_mean_for_equal_paths": {"sign": "All 5 methods with a value have it negative, though they share that assumption.", "range_across_methods_1e-10_m3_C": 6.37, "as_percent_of_their_mean_size": 230.0}, "from_that_mean": {"r²SCAN": {"sign": "as of electrons", "Hall_density_1e22_per_cm3": 4.02, "Hall_density_per_atom": 0.473, "Hall_mobility_for_each_nm_of_path_cm2_V_s": 1.36}, "PBEsol": {"sign": "as of electrons", "Hall_density_1e22_per_cm3": 6.32, "Hall_density_per_atom": 0.744, "Hall_mobility_for_each_nm_of_path_cm2_V_s": 0.918}, "LAK": {"sign": "as of electrons", "Hall_density_1e22_per_cm3": 2.92, "Hall_density_per_atom": 0.343, "Hall_mobility_for_each_nm_of_path_cm2_V_s": 1.8}, "HSE06": {"sign": "as of electrons", "Hall_density_1e22_per_cm3": 0.848, "Hall_density_per_atom": 0.0999, "Hall_mobility_for_each_nm_of_path_cm2_V_s": 5.11}, "r²SCAN with spin–orbit coupling": {"sign": "as of electrons", "Hall_density_1e22_per_cm3": 4.12, "Hall_density_per_atom": 0.485, "Hall_mobility_for_each_nm_of_path_cm2_V_s": 1.32}}, "by_band_in_r²SCAN_for_equal_paths": {"about": "The bands near the Fermi level, upwards in energy, but for those with next to no part. Two that a screw axis sticks together on a face of the zone count as one.", "bands": [{"percent_of_the_conductivity": 100.0, "part_of_the_mean_Hall_coefficient_1e-10_m3_C": -1.55}]}, "magnetoresistance": {"about": "The rise of the resistivity in a field, in % and to no finer than 0.001, for equal paths. It depends only on the field times the path. A mean is over fields and currents along x, y and z. These values have no lab check.", "transverse_mean": {"r²SCAN": {"100 T nm": 0.19, "1000 T nm": 11.0}, "PBEsol": {"100 T nm": 0.18, "1000 T nm": 9.9}, "LAK": {"100 T nm": 0.2, "1000 T nm": 12.0}, "HSE06": {"100 T nm": 0.23, "1000 T nm": 14.0}, "r²SCAN with spin–orbit coupling": {"100 T nm": 0.47, "1000 T nm": 19.0}}, "longitudinal_mean": {"r²SCAN": {"100 T nm": 0.14, "1000 T nm": 7.1}, "PBEsol": {"100 T nm": 0.12, "1000 T nm": 6.0}, "LAK": {"100 T nm": 0.16, "1000 T nm": 7.5}, "HSE06": {"100 T nm": 0.077, "1000 T nm": 3.3}, "r²SCAN with spin–orbit coupling": {"100 T nm": 0.14, "1000 T nm": 6.8}}, "in_r²SCAN_at_100_T_nm": {"field along x": {"current along x": 0.2, "current along y": 0.3, "current along z": 0.052}, "field along y": {"current along x": 0.3, "current along y": 0.2, "current along z": 0.052}, "field along z": {"current along x": 0.2, "current along y": 0.2, "current along z": 0.017}}}, "Fermi_surface": {"r²SCAN": {"rho_lambda_1e-16_ohm_m2": {"along a": 19.6, "along c": 6.24, "mean": 11.4}, "mean_speed_1e5_m_s": 4.91, "ballistic_conductance_1e15_S_m2": {"(001)": 0.927, "(100)": 0.45, "(110)": 0.428, "(101)": 0.859, "(111)": 0.808}}, "PBEsol": {"rho_lambda_1e-16_ohm_m2": {"along a": 17.6, "along c": 6.05, "mean": 10.8}, "mean_speed_1e5_m_s": 4.78, "ballistic_conductance_1e15_S_m2": {"(001)": 0.973, "(100)": 0.504, "(110)": 0.466, "(101)": 0.9, "(111)": 0.847}}, "LAK": {"rho_lambda_1e-16_ohm_m2": {"along a": 20.9, "along c": 6.38, "mean": 11.9}, "mean_speed_1e5_m_s": 4.88, "ballistic_conductance_1e15_S_m2": {"(001)": 0.9, "(100)": 0.418, "(110)": 0.405, "(101)": 0.832, "(111)": 0.783}}, "HSE06": {"rho_lambda_1e-16_ohm_m2": {"along a": 31.6, "along c": 6.89, "mean": 14.4}, "mean_speed_1e5_m_s": 6.54, "ballistic_conductance_1e15_S_m2": {"(001)": 0.799, "(100)": 0.277, "(110)": 0.277, "(101)": 0.726, "(111)": 0.679}}, "r²SCAN with spin–orbit coupling": {"rho_lambda_1e-16_ohm_m2": {"along a": 20.0, "along c": 6.22, "mean": 11.5}, "mean_speed_1e5_m_s": 4.87, "ballistic_conductance_1e15_S_m2": {"(001)": 0.926, "(100)": 0.44, "(110)": 0.423, "(101)": 0.857, "(111)": 0.807}}}, "at_0_K": {"Hall_coefficient_1e-10_m3_C": {"r²SCAN": {"equal_mean_free_paths": {"field along a": -1.96, "field along c": -0.405, "mean": -1.44}, "equal_relaxation_times": {"field along a": -1.59, "field along c": -2.19, "mean": -1.79}}}, "largest_change_of_a_component_with_finer_meshes_and_sheets_in_r²SCAN": {"equal_mean_free_paths": {"1e-10_m3_C": 0.002, "percent_of_the_largest_component": 0.1}, "equal_relaxation_times": {"1e-10_m3_C": 0.003, "percent_of_the_largest_component": 0.1}}}, "second_code": {"method": "VASP 6.6.1's PBEsol bands on the same structure, interpolated by BoltzTraP2 and summed at 295 K by our own code. That interpolation converges slowly where bands cross, so its values on a coarser mesh are given too.", "Hall_coefficient_1e-10_m3_C_from_6080_distinct_k_points": {"equal_mean_free_paths": {"field along a": -1.69, "field along c": 0.515, "mean": -0.952}, "equal_relaxation_times": {"field along a": -1.5, "field along c": -1.3, "mean": -1.43}}, "Hall_coefficient_1e-10_m3_C_from_2880_distinct_k_points": {"equal_mean_free_paths": {"field along a": -1.66, "field along c": 0.352, "mean": -0.991}, "equal_relaxation_times": {"field along a": -1.47, "field along c": -1.33, "mean": -1.42}}, "largest_difference_from_dft's_PBEsol_as_percent_of_its_largest_component": {"equal_mean_free_paths": 8.0, "equal_relaxation_times": 1.9}}, "copper_calculated_likewise": {"Hall_coefficient_at_295_K_1e-10_m3_C": {"with_the_phonons'_scattering": {"r²SCAN": -0.399, "PBEsol": -0.389, "RPBE": -0.477}, "equal_mean_free_paths": {"r²SCAN": -0.357, "PBEsol": -0.358, "LAK": -0.35, "HSE06": -0.375}, "equal_relaxation_times": {"r²SCAN": -0.452, "PBEsol": -0.453, "LAK": -0.444, "HSE06": -0.472}}, "transverse_magnetoresistance_at_100_T_nm_percent": {"r²SCAN": 0.027, "PBEsol": 0.027, "LAK": 0.027, "HSE06": 0.028}}, "structure_in_r²SCAN": {"conventional_cell": {"lengths_A": [4.9377, 4.9377, 2.8974], "angles_deg": [90.0, 90.0, 90.0]}, "primitive_vectors_A": [[4.9377, 0.0, 0.0], [0.0, 4.9377, 0.0], [0.0, 0.0, 2.8974]], "fractional_sites": [["Nb", 0.0, 0.0, 0.0], ["Nb", 0.5, 0.5, 0.5], ["O", 0.2876, 0.2876, 0.0], ["O", 0.7124, 0.7124, 0.0], ["O", 0.2124, 0.7876, 0.5], ["O", 0.7876, 0.2124, 0.5]]}, "notes_on_the_results": {"doubts": ["In HSE06 the program warned of a possible lower state, with a gap or unpaired spins, though true metals can get that warning too. None was searched for.", "Its lattice has imaginary harmonic phonons at 295 K in r²SCAN, of up to 45i meV. Whether the real crystal keeps this structure wasn't calculated. In r²SCAN the program warned that its phonons hadn't converged with their meshes.", "In r²SCAN its ρλ differs 3.1-fold between directions, so a polycrystal's Hall coefficient can lie far from this mean."]}, "run_times": ["r²SCAN relaxation of the crystal, with a search for lower electronic states, in our DFT code (6 atoms): 133 s on 32 vCPUs (Intel Xeon).", "r²SCAN Fermi sheets at 295 K, with their orbits in a magnetic field, in our DFT code (6 atoms): 38 s on 16 vCPUs (AMD EPYC).", "r²SCAN Fermi sheets at 0 K, with their orbits in a magnetic field, in our DFT code, 2 runs (6 atoms): 19 to 21 s each on 16 vCPUs (AMD EPYC, Intel Xeon).", "PBEsol Fermi sheets at 295 K, with their orbits in a magnetic field, in our DFT code (6 atoms): 64 s on 16 vCPUs (Intel Xeon).", "LAK Fermi sheets at 295 K, with their orbits in a magnetic field, in our DFT code (6 atoms): 27 s on 16 vCPUs (AMD EPYC).", "HSE06 Fermi sheets at 295 K, with their orbits in a magnetic field, in our DFT code (6 atoms): 31 s on 16 vCPUs (AMD EPYC).", "r²SCAN with spin–orbit coupling Fermi sheets at 295 K, with their orbits in a magnetic field, in our DFT code (6 atoms): 72 s on 16 vCPUs (Intel Xeon).", "r²SCAN phonons and their Hall coefficient, in our DFT code (6 atoms): 2,374 s on 32 vCPUs (Intel Xeon)."]}